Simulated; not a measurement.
{"formula": "CoFe2O4", "space_group": "Imma", "property": "the elastic constants, and the bulk, shear and Young's moduli, in a hybrid", "method": {"name": "small strains in a hybrid, starting from the crystal as relaxed in r²SCANh", "program": "dft", "run_in": "r²SCANh", "as_run": ["The DFT code strained the relaxed crystal in r²SCANh. Its stresses aren't corrected for its coarse k-mesh, since r²SCAN may not hold this insulator's state."], "by_quantity": ["elastic constant C₁₁, elastic constant C₁₂, elastic constant C₁₃, elastic constant C₃₃, elastic constant C₄₄, elastic constant C₆₆: r²SCANh; in the model cell's axes, which needn't be the real crystal's"], "in_general": "The crystal is strained slightly along each independent direction, in the hybrid that relaxed it and its own magnetic order. Each cell's atoms are relaxed on a coarse k-mesh, and r²SCAN's change of stress on a fine one corrects for that, except in a magnetic or correlated insulator, or where a strain nearly closes r²SCAN's gap. The moduli are Hill's means at 0 K. The DFT code relaxes the crystal and each strained cell's atoms, and gives the stresses. Our own scripts combine them and fit the constants.", "caveats": ["The real crystal is a cubic spinel that is mostly inverse, with Co and Fe mixed on the octahedral sites. This is an ordered model of the wholly inverse one, in Imma, whose a and b axes lie at 45° to the cube's."]}, "notes": ["The DFT code strained the relaxed crystal in r²SCANh. Its stresses aren't corrected for its coarse k-mesh, since r²SCAN may not hold this insulator's state."], "structure": {"cell": {"a": 5.913, "b": 5.873, "c": 8.374}, "sites": [["Co", "4a", 0, 0, 0], ["Fe", "4c", 0.25, 0.25, 0.25], ["Fe", "4e", 0, 0.25, 0.6201], ["O", "8h", 0, 0.0145, 0.2506], ["O", "8i", 0.2431, 0.25, 0.0104]], "relaxed_in": "r²SCANh", "starting_structure": "a guess, made by putting its elements into the structure of NiFe2O4 from the Materials Project"}, "values": {"bulk_modulus_in_GPa": 201, "shear_modulus_in_GPa": 74, "Young's_modulus_in_GPa": 197}, "notes_on_the_results": {"notes": ["Elastic constants in GPa (atoms relaxed under strains of about 1%, x along a and y in the plane of a and b): C₁₁ = 323, C₁₂ = 128, C₁₃ = 158, C₂₂ = 312, C₂₃ = 163, C₃₃ = 277, C₄₄ = 81.4, C₅₅ = 81.5, C₆₆ = 57.6.", "A polycrystal, by Hill's mean: bulk modulus 201 GPa, shear modulus 73.5 GPa, Young's modulus 197 GPa, Poisson's ratio 0.34."]}, "run_times": {"this_calculation": ["r²SCANh relaxation in a fixed cell for the elastic constants, 7 runs (14 atoms, 75 k-points, spin-polarised): from 31 s (1 step) to 2.6 min (4 steps) on 16 vCPUs (AMD EPYC), summing to 11 min."]}}